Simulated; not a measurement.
{"formula": "AgGaTeSe", "space_group": "Cc", "property": "Seebeck coefficient against doping and temperature", "of": {"carriers": "electrons"}, "method": {"name": "Boltzmann equation at a constant relaxation time, on HSE06's bands with spin–orbit coupling, as our own script fitted them to its levels and r²SCAN's", "program": "The DFT code and BoltzTraP2 26.3.1", "known_error": "In our tests on 16 doped crystals with gaps under 1 eV in r²SCAN, it missed 66 measured coefficients by 20 μV/K in the median, and nine in ten by under 70."}, "notes": ["BoltzTraP2 interpolated the bands from 313 k-points that symmetry leaves distinct, and misses further points near the edges by about 1 meV.", "Each mass is that of one parabolic band with as many electrons and the same conductivity or Seebeck coefficient.", "The values without an axis are for grains of all orientations side by side. In so low a symmetry the axes are the conductivity's principal ones, which are found anew at each doping and temperature.", "While one sign of carrier conducts, the coefficient depends on how the relaxation time changes with energy, and not on its length. The second set of values has scattering in proportion to the density of states, which in doped crystals missed measurements by more, nearly always falling short, and sometimes had the wrong sign.", "The highest power factor is sought among the dopings of 10¹⁷ to 10²¹ per cm³ that give the coefficient the carriers' own sign, and leave the Fermi level within 0.5 eV of the gap.", "Doping only moves the Fermi level in the static crystal's bands, which is crude at 10²¹ per cm³. Phonon drag and polarons are left out, and whether the crystal can be so doped or so heated isn't calculated.", "The remaining notes are on the crystal's structure and ground state.", "r²SCAN+rVV10 puts Cu's and Ag's filled d levels too high, so such a compound's gap is typically 0.6 to 1.1 eV too narrow, and can close."], "caution": "Some of these results are doubtful; see the notes after them.", "structure": {"cell": {"a": 8.706, "b": 8.704, "c": 7.113, "beta": 126.12}, "sites": [["Ag", "4a", 0, 0.135, 0], ["Ga", "4a", 0.0229, 0.3848, 0.4991], ["Te", "4a", 0.152, 0.1351, 0.7505], ["Se", "4a", 0.1268, 0.3899, 0.2485]], "relaxed_in": "r²SCAN+rVV10", "starting_structure": "a calculated one from the Open Quantum Materials Database"}, "values": {"net_doping_per_cm3": [1e+18, 1e+19, 1e+20, 1e+21], "seebeck_coefficient_microvolt_per_K": {"300 K": [-217, -73, -21, null], "600 K": [-306, -133, -42, null], "900 K": [-364, -181, -68, null]}, "seebeck_coefficient_with_scattering_by_density_of_states_microvolt_per_K": {"300 K": [-169, -38, 1, null], "600 K": [-249, -81, 0, null], "900 K": [-299, -118, -3, null]}, "seebeck_coefficient_by_axis_microvolt_per_K": {"best conducting": {"300 K": [-218, -72, -21, null], "600 K": [-306, -133, -43, null], "900 K": [-364, -181, -69, null]}, "second": {"300 K": [-218, -73, -21, null], "600 K": [-307, -134, -43, null], "900 K": [-364, -181, -69, null]}, "third": {"300 K": [-217, -72, -20, null], "600 K": [-306, -132, -41, null], "900 K": [-363, -180, -65, null]}}, "conductivity_over_relaxation_time_1e18_per_ohm_m_s": {"300 K": [0.23, 2.1, 13, null], "600 K": [0.21, 2.0, 12, null], "900 K": [0.19, 1.8, 12, null]}, "conductivity_over_relaxation_time_by_axis_1e18_per_ohm_m_s": {"best conducting": {"300 K": [0.25, 2.2, 14, null], "600 K": [0.23, 2.1, 13, null], "900 K": [0.21, 1.9, 13, null]}, "second": {"300 K": [0.23, 2.0, 12, null], "600 K": [0.21, 1.9, 12, null], "900 K": [0.19, 1.7, 12, null]}, "third": {"300 K": [0.22, 2.0, 12, null], "600 K": [0.2, 1.9, 12, null], "900 K": [0.18, 1.7, 11, null]}}, "undoped_seebeck_coefficient_microvolt_per_K": {"600 K": -655, "900 K": -459}, "undoped_seebeck_coefficient_with_scattering_by_density_of_states_microvolt_per_K": {"600 K": -995, "900 K": -675}, "undoped_seebeck_coefficient_by_axis_microvolt_per_K": {"best conducting": {"600 K": -566, "900 K": -449}, "second": {"600 K": -705, "900 K": -454}, "third": {"600 K": -710, "900 K": -477}}, "undoped_conductivity_over_relaxation_time_1e18_per_ohm_m_s": {"600 K": 2.2e-05, "900 K": 0.0022}, "undoped_conductivity_over_relaxation_time_by_axis_1e18_per_ohm_m_s": {"best conducting": {"600 K": 2.4e-05, "900 K": 0.0023}, "second": {"600 K": 2.1e-05, "900 K": 0.0021}, "third": {"600 K": 2e-05, "900 K": 0.0021}}, "undoped_carriers_of_each_sign_per_cm3": {"600 K": 81000000000000.0, "900 K": 9100000000000000.0}, "fermi_level_above_the_conduction_band_bottom_eV": {"300 K": [0.01, 0.14, 0.49, null], "600 K": [-0.05, 0.12, 0.48, null], "900 K": [-0.13, 0.08, 0.46, null]}, "conductivity_mass_in_electron_masses": {"300 K": [0.12, 0.14, 0.22, null], "600 K": [0.13, 0.14, 0.23, null], "900 K": [0.15, 0.16, 0.24, null]}, "seebeck_mass_in_electron_masses": {"300 K": [0.11, 0.12, 0.15, null], "600 K": [0.12, 0.12, 0.15, null], "900 K": [0.12, 0.13, 0.17, null]}, "highest_power_factor_over_relaxation_time_1e10_W_per_m_K2_s": {"300 K": 1.3, "600 K": 3.5, "900 K": 6.2}, "doping_at_that_power_factor_per_cm3": {"300 K": 3e+18, "600 K": 9e+18, "900 K": 2e+19}, "seebeck_coefficient_at_that_power_factor_microvolt_per_K": {"300 K": -134, "600 K": -138, "900 K": -136}, "gap_of_these_bands_eV": 1.2}, "ground_state": {"method": "r²SCAN+rVV10", "program": "dft", "energy_above_hull_meV_per_atom": 12, "magnetic_order": "none"}, "notes_on_the_results": {"notes": ["The bands are r²SCAN's, corrected by a fit to HSE06's own levels at 38 k-points. Near the edges the fit misses a point that is left out of it by about 2 meV, on average.", "The bands have a gap of 1.20 eV, against a gap of 0.72 eV in r²SCAN with spin–orbit coupling.", "Within 0.3 eV of their bottom, the conduction bands have minima at Γ (one valley).", "The undoped values hang on the gap, and the coefficient above all on the assumption that electrons and holes have the same relaxation time. At 600 and 900 K they hold only for a perfect crystal, since a real one's defects can outnumber so few carriers. At 600 K the coefficient can be tens of μV/K off, since the sums count no state over 18 kT from the Fermi level. At 300 K the gap is too wide for the sums to give them.", "A null Seebeck coefficient at one doping is where the Fermi level would lie over 0.5 eV beyond the gap, which wasn't calculated."]}, "run_times": {"this_property": ["r²SCAN single point, 2 runs (8 atoms): 15 s (48 k-points) and 31 s (180 k-points) on 4 vCPUs (AMD EPYC).", "r²SCAN single point with band energies (8 atoms, 5×5×5 k-mesh, bands at 171 k-points): 18 s on 16 vCPUs (AMD EPYC).", "r²SCAN single point with band energies (8 atoms, 5×5×5 k-mesh, bands at 5 k-points): 20 s on 4 vCPUs (AMD EPYC).", "r²SCAN+SOC single point with band energies, 9 runs (8 atoms, 80 k-points): from 21 s (bands at 8 k-points) to 59 s (bands at 62 k-points) on 16 vCPUs, summing to 5.6 min.", "Gaussian-process model of a hybrid's correction to the bands, 3 runs: 2 s each on 4 vCPUs (AMD EPYC), summing to 6 s.", "HSE06+SOC single point with band energies, 2 runs (8 atoms, 16 k-points, light settings): 3.4 min (bands at 12 k-points) and 3.7 min (bands at 18 k-points) on 16 vCPUs (AMD EPYC).", "BoltzTraP2, band interpolation and Boltzmann transport (8 atoms, 10 bands, 313 irreducible k-points): 22 s on 4 vCPUs (AMD EPYC).", "BoltzTraP2, band interpolation and search for valleys (8 atoms, 10 bands, 313 irreducible k-points): 18 s on 4 vCPUs (AMD EPYC).", "Together these used 3.6 vCPU-hours."]}}